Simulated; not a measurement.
{"formula": "BiGaSe3", "space_group": "Ama2", "property": "Seebeck coefficient against doping and temperature", "of": {"carriers": "electrons"}, "method": {"name": "Boltzmann equation at a constant relaxation time, on HSE06's bands with spin–orbit coupling, as our own script fitted them to its levels and r²SCAN's", "program": "The DFT code and BoltzTraP2 26.3.1", "known_error": "In our only tests with gaps over 1 eV in r²SCAN, on three oxides and TiCoSb, whose gaps reach 2.2 eV, it fell short of all 14 measured coefficients, typically by a third. Our checks add no k-points between the lines that a note describes, so a value can occasionally be off by several times what they show, above all where many bands cross near an edge, as in a supercell."}, "notes": ["Each mass is that of one parabolic band with as many electrons and the same conductivity or Seebeck coefficient.", "The values without an axis are for grains of all orientations side by side.", "While one sign of carrier conducts, the coefficient depends on how the relaxation time changes with energy, and not on its length. The second set of values has scattering in proportion to the density of states, which in doped crystals missed measurements by more, nearly always falling short, and sometimes had the wrong sign.", "Doping only moves the Fermi level in the static crystal's bands, which is crude at 10²¹ per cm³. Phonon drag and polarons are left out, and whether the crystal can be so doped or so heated isn't calculated.", "The remaining notes are on the crystal's structure and ground state.", "Without spin–orbit coupling, the gap in r²SCAN+rVV10 of a compound of Pb, Bi or Po can be far wider than the real one, as it is in PbTe and Bi₂Te₃.", "With spin–orbit coupling a gap in r²SCAN+rVV10 is usually too narrow, so it needn't be nearer the real one than the gap without."], "values": {"net_doping_per_cm3": [1e+18, 1e+19, 1e+20, 1e+21], "seebeck_coefficient_microvolt_per_K": {"300 K": [-376, -193, -87, -35], "600 K": [-515, -323, -173, -69], "900 K": [-611, -416, -238, -99]}, "seebeck_coefficient_with_scattering_by_density_of_states_microvolt_per_K": {"300 K": [-309, -127, -3, 15], "600 K": [-410, -216, -52, 14], "900 K": [-488, -291, -110, 0]}, "seebeck_coefficient_by_axis_microvolt_per_K": {"a": {"300 K": [-380, -195, -91, -43], "600 K": [-523, -332, -183, -82], "900 K": [-626, -430, -253, -116]}, "b": {"300 K": [-380, -196, -85, -18], "600 K": [-509, -317, -160, -42], "900 K": [-592, -396, -215, -67]}, "c": {"300 K": [-357, -174, -77, -54], "600 K": [-510, -321, -193, -96], "900 K": [-634, -439, -268, -127]}}, "conductivity_over_relaxation_time_1e18_per_ohm_m_s": {"300 K": [0.067, 0.64, 4.7, 25], "600 K": [0.05, 0.48, 3.9, 22], "900 K": [0.035, 0.34, 3.1, 19]}, "conductivity_over_relaxation_time_by_axis_1e18_per_ohm_m_s": {"a": {"300 K": [0.071, 0.69, 5.2, 32], "600 K": [0.055, 0.54, 4.5, 28], "900 K": [0.041, 0.4, 3.7, 25]}, "b": {"300 K": [0.099, 0.96, 7.3, 30], "600 K": [0.074, 0.72, 5.8, 25], "900 K": [0.049, 0.48, 4.2, 21]}, "c": {"300 K": [0.03, 0.27, 1.5, 14], "600 K": [0.02, 0.19, 1.5, 12], "900 K": [0.014, 0.14, 1.3, 10]}}, "undoped_seebeck_coefficient_microvolt_per_K": {"900 K": -311}, "undoped_seebeck_coefficient_with_scattering_by_density_of_states_microvolt_per_K": {"900 K": -747}, "undoped_seebeck_coefficient_by_axis_microvolt_per_K": {"a": {"900 K": -37}, "b": {"900 K": -665}, "c": {"900 K": -311}}, "undoped_conductivity_over_relaxation_time_1e18_per_ohm_m_s": {"900 K": 0.00066}, "undoped_conductivity_over_relaxation_time_by_axis_1e18_per_ohm_m_s": {"a": {"900 K": 0.00095}, "b": {"900 K": 0.00074}, "c": {"900 K": 0.00028}}, "undoped_carriers_of_each_sign_per_cm3": {"900 K": 1.3e+16}, "fermi_level_above_the_conduction_band_bottom_eV": {"300 K": [-0.05, 0.02, 0.15, 0.33], "600 K": [-0.17, -0.04, 0.1, 0.31], "900 K": [-0.34, -0.15, 0.04, 0.28]}, "conductivity_mass_in_electron_masses": {"300 K": [0.42, 0.44, 0.6, 1.1], "600 K": [0.57, 0.58, 0.71, 1.3], "900 K": [0.81, 0.82, 0.92, 1.5]}, "seebeck_mass_in_electron_masses": {"300 K": [0.4, 0.42, 0.66, 1.2], "600 K": [0.59, 0.61, 0.81, 1.2], "900 K": [0.83, 0.84, 0.95, 1.2]}, "highest_power_factor_over_relaxation_time_1e10_W_per_m_K2_s": {"300 K": 6.4, "600 K": 15, "900 K": 23}, "doping_at_that_power_factor_per_cm3": {"300 K": 4e+20, "600 K": 4e+20, "900 K": 4e+20}, "seebeck_coefficient_at_that_power_factor_microvolt_per_K": {"300 K": -69, "600 K": -118, "900 K": -150}, "with_a_coefficient_of_at_least_100_microvolt_per_K": {"highest_power_factor_over_relaxation_time_1e10_W_per_m_K2_s": {"300 K": 2.8}, "doping_at_that_power_factor_per_cm3": {"300 K": 5e+19}, "seebeck_coefficient_at_that_power_factor_microvolt_per_K": {"300 K": -101}}, "gap_of_these_bands_eV": 1.48}, "structure": {"cell": {"a": 4.016, "b": 22.262, "c": 6.473}, "sites": [["Bi", "4b", 0.25, 0.162, 0], ["Ga", "4b", 0.25, 0.3841, 0.0516], ["Se", "4b", 0.25, 0.0681, 0.7096], ["Se", "4b", 0.25, 0.2865, 0.2119], ["Se", "4b", 0.25, 0.4114, 0.6987]], "relaxed_in": "r²SCAN+rVV10", "starting_structure": "a calculated one from the Alexandria database"}, "ground_state": {"method": "r²SCAN+rVV10", "program": "dft", "energy_above_hull_meV_per_atom": 35, "magnetic_order": "none"}, "notes_on_the_results": {"notes": ["The bands are r²SCAN's, corrected by a fit to HSE06's own levels at 36 k-points. Near the edges the fit misses a point that is left out of it by about 4 meV, on average.", "The bands have a gap of 1.48 eV, against a gap of 1.22 eV in r²SCAN with spin–orbit coupling.", "Within 0.3 eV of their bottom, the conduction bands have minima at the zone-boundary point k = (0, 1, 0) (one valley) and at a point near k = (0.26, 0.02, 0.32) (4 valleys, in one spin–orbit branch, 0.21 eV higher). Here k is in the reciprocal axes of the conventional cell. Valleys with a barrier of under 15 meV between them count as one. Where the coupling parts the spins, a valley that is named for a point may lie beside it. Where two bands cross, the interpolation can make the crossing look like a valley.", "The sums count the calculated bands' states within 1.2 eV of the band edges, with BoltzTraP2's limit on the Fermi function's argument (fd._FD_XMAX) set to 60. For the second set, our script finds the mean squared velocity at each energy in bins of 0.005 meV, on up to eight randomly shifted k-meshes.", "BoltzTraP2 interpolated the bands from 1,031 k-points that symmetry leaves distinct, and misses further points near the edges by about 1 meV. The crystal's lattice planes lie up to 11.1 Å apart, so each k-point near a band edge was put on a line of 16 across the zone, at right angles to those planes. As a check, the sums were repeated with lines of half as many, and with a Fourier series that is smoother from one line to the next, each time with other random shifts. That changes the given tables of Seebeck coefficients and conductivities by 3% or less, with a coefficient's size taken as at least 86 μV/K and at most 500.", "The undoped values hang on the gap, and the coefficient above all on the assumption that electrons and holes have the same relaxation time. At 900 K they hold only for a perfect crystal, since a real one's defects can outnumber so few carriers. At 300 and 600 K so few carriers cross the gap that they aren't given.", "The highest power factor is sought among the dopings of 10¹⁷ to 10²¹ per cm³ that give the coefficient the carriers' own sign, and leave the Fermi level within 0.5 eV of the gap. At 300 K its coefficient is under 100 μV/K in size, so the carriers' own conduction of heat would leave a poor thermoelectric."]}, "run_times": {"this_property": ["r²SCAN single point, 2 runs (10 atoms): 14 s (36 k-points) and 51 s (144 k-points) on 4 vCPUs (Intel Xeon).", "r²SCAN single point with band energies, 2 runs (10 atoms, 36 k-points): 14 s (bands at 11 k-points) and 25 s (bands at 62 k-points) on 4 vCPUs.", "r²SCAN+SOC single point with band energies, 7 runs (10 atoms, 36 k-points): from 17 s (bands at 7 k-points) to 74 s (bands at 67 k-points) on 16 vCPUs (Intel Xeon), summing to 5.2 min.", "Gaussian-process model of a hybrid's correction to the bands, 3 runs: 2 s each on 4 vCPUs (AMD EPYC), summing to 6 s.", "HSE06+SOC single point with band energies, 2 runs (10 atoms, 12 k-points, light settings): 2.7 min (bands at 12 k-points) and 8.2 min (bands at 18 k-points) on 16 vCPUs (Intel Xeon).", "r²SCAN+SOC single point with band energies, 8 runs (10 atoms, 36 k-points, bands at 100 k-points): 89 s to 2.8 min each on 16 vCPUs (Intel Xeon), summing to 19 min.", "BoltzTraP2, band interpolation and Boltzmann transport, 3 runs (10 atoms, 22 bands): from 64 s (579 irreducible k-points) to 80 s (1,031 irreducible k-points) on 4 vCPUs (Intel Xeon), summing to 3.5 min.", "BoltzTraP2, band interpolation and search for valleys (10 atoms, 22 bands, 237 irreducible k-points): 14 s on 4 vCPUs (Intel Xeon).", "Together these used 9.7 vCPU-hours."]}}